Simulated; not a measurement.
{"formula": "Ce3MgAlS7", "space_group": "P6_3", "property": "effective masses", "method": {"name": "r²SCAN without spin–orbit coupling or phonons, as the bare bands' conductivity masses, averaged over each edge's carriers at 300 K", "program": "The DFT code and BoltzTraP2 26.3.1"}, "notes": ["A carrier's mass is the harmonic mean over directions.", "The distance to the next band is the least at one k-point, among the states within 0.1 eV of the edge.", "A density-of-states mass is that of one band with both spins which would hold as many carriers.", "Spin–orbit coupling splits a degenerate valence top, and can make the holes' density-of-states mass lighter.", "The moments are held in their order, which a real crystal may have lost at 300 K. Another order, even of nearly the same energy, can halve or double a heavy mass.", "Values are capped at 50 mₑ. A heavier mass is only rough, and the interpolation's noise can make it far too light.", "The remaining notes are on the crystal's structure and ground state.", "r²SCAN leaves the 4f electron of trivalent Ce at the Fermi level, which can make an insulator a metal. A partly filled 4f shell has several states in r²SCAN, and a calculation can end in one that is up to 0.1 eV per atom above the lowest.", "r²SCAN can choose the wrong magnetic order, or give one to a crystal that really has none."], "caution": "Some of these results are doubtful; see the notes after them.", "values": {"electron_mass_mₑ": "over 50", "electron_masses_by_direction_mₑ": {"in the ab plane": "over 50", "along c": 31}, "electron_density_of_states_mass_mₑ": 15, "effective_density_of_conduction_states_at_300_K_per_cm3": 1.5e+21, "conduction_bottom_at": "K", "distance_to_the_next_conduction_band_of_its_spin_eV": 0.0, "distance_to_the_conduction_bottom_of_the_other_spin_eV": 0.56, "hole_mass_mₑ": "over 50", "hole_masses_by_direction_mₑ": {"in the ab plane": "over 50", "along c": "over 50"}, "hole_density_of_states_mass_mₑ": 35, "effective_density_of_valence_states_at_300_K_per_cm3": 5.3e+21, "valence_top_at": "A", "distance_to_the_next_valence_band_of_its_spin_eV": 0.0, "distance_to_the_valence_top_of_the_other_spin_eV": 1.28}, "structure": {"cell": {"a": 10.133, "c": 6.116}, "sites": [["Ce", "6c", 0.1421, 0.3767, 0], ["Mg", "2a", 0, 0, 0.2965], ["Al", "2b", "1/3", "2/3", 0.42], ["S", "2b", "1/3", "2/3", 0.7839], ["S", "6c", 0.0918, 0.2361, 0.5537], ["S", "6c", 0.1008, 0.5809, 0.2723]], "relaxed_in": "r²SCAN", "starting_structure": "a calculated one from the Materials Project"}, "ground_state": {"method": "r²SCAN", "program": "dft", "energy_above_hull_meV_per_atom": 0, "magnetic_order": "ferromagnetic", "kind_of_order_is_decided_in_this_method": false}, "notes_on_the_results": {"notes": ["Electrons, whose edge lies at K: 180 mₑ in the ab plane and 30.9 along c, with a harmonic mean of 69. Their density-of-states mass, that of one band with both spins which would hold as many carriers as all their valleys do, is 15.4 mₑ. At the edge's own wavevector, the next band of its spin lies 0.06 eV higher. Among the states within 0.1 eV of the edge, that vertical distance falls to zero. The other spin's edge lies about 0.56 eV higher.", "The valence band comes within 0.02 eV of its top at K too.", "Holes, whose edge lies at A: 560 mₑ in the ab plane and 230 along c, with a harmonic mean of 370. Their band comes within 0.02 eV of that edge at K, where the gap counts as direct. Their density-of-states mass, that of one band with both spins which would hold as many carriers as all their valleys do, is 35.3 mₑ. Two bands of one spin meet at the edge. The other spin's edge lies about 1.28 eV lower.", "HSE06 puts the valence top at Γ, so the holes' masses may differ from these.", "The gap of these bands, 0.90 eV, is well under HSE06's, 3.18, so their edges may be other states than the real ones, or have other shapes.", "The conduction band may be cerium's 4f, which r²SCAN misplaces.", "The interpolation failed our checks on a uniform k-mesh of 112 points, so these masses are from one of 360, with any finer points near the band edges.", "The remaining notes are on the crystal's structure and ground state.", "The magnetic order is undecided, since the runs disagree on how the lowest states rank.", "Beside the open 4f shell of trivalent Ce, the gap in r²SCAN usually opens at the 4f levels, and one of this size was typically a third of HSE06's in our tests."], "on_the_method": {"known_error": "We have no test on magnets or on bands as narrow as its electrons' and holes', whose masses depend strongly on the functional, and whose real carriers often hop as small polarons."}}, "run_times": {"this_property": ["r²SCAN single point with band energies, 10 runs (24 atoms, 96 k-points, spin-polarised): from 12 min (bands at 2 k-points) to 26 min (bands at 320 k-points) on 16 vCPUs (AMD EPYC), summing to 2.5 h.", "BoltzTraP2, band interpolation and Boltzmann transport, 2 runs (24 atoms, 24 bands): 6 s (16 irreducible k-points) and 7 s (92 irreducible k-points) on 4 vCPUs.", "Together these used 41 vCPU-hours."]}}